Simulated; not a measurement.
{"formula": "Sr2RhHfO6", "space_group": "C2/m", "property": "Bader charges", "method": {"name": "r²SCAN, with Bader's analysis of the density", "program": "our DFT code", "known_error": "In our tests on over 100 crystals, our DFT code's and VASP's mean charges of an element differed by 0.01 e in the median, and by about 0.3 e at most, in perchlorates, where our DFT code's match a calculation with all the electrons."}, "notes": ["A Bader charge is not an oxidation state: in a salt it's usually smaller, and in an alloy it also counts how the atoms share the space.", "Our own script averages the atoms' charges, and gives any maximum of the density on a bond between two like atoms of a non-metal or metalloid to those atoms.", "Electrons between the atoms, as in an electride, count as an atom's unless the density has a maximum there.", "The values leave out spin–orbit coupling.", "The remaining notes are on the crystal's structure and ground state.", "Without a U, r²SCAN can turn an insulating oxide or halide with moments into a metal.", "The magnetic orders were compared without spin–orbit coupling, which is strong on Rh, and can change which is lowest.", "r²SCAN can give a metal moments that are too large, or that the real one lacks, and can choose the wrong order."], "structure": {"cell": {"a": 9.782, "b": 5.649, "c": 5.696, "beta": 125.46}, "sites": [["Sr", "4i", 0.2511, 0, 0.7546], ["Rh", "2a", 0, 0, 0], ["Hf", "2d", 0, 0.5, 0.5], ["O", "4i", 0.2453, 0, 0.2998], ["O", "8j", 0.0287, 0.2461, 0.7829]], "relaxed_in": "r²SCAN", "starting_structure": "a calculated one, made by putting other elements into a structure from the Materials Project or the Crystallography Open Database and relaxing it with the learned potential PET-OMat"}, "values": {"mean_charges_e": {"Sr": 1.63, "Rh": 1.67, "Hf": 2.63, "O": -1.26}, "mean_basin_volumes_Å3": {"Sr": 16.0, "Rh": 10.5, "Hf": 9.6, "O": 12.7}}, "ground_state": {"method": "r²SCAN", "program": "our DFT code", "energy_above_hull_meV_per_atom": 0, "magnetic_order": "ferromagnetic"}, "run_times": {"this_property": ["Our DFT code, r²SCAN single point with Bader charges (10 atoms, 800 k-points, spin-polarised): 38 s on 16 vCPUs (AMD EPYC)."]}}